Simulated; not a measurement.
{"formula": "Na2Cu2ZrS4", "space_group": "C2/m", "property": "point defect", "of": {"defect": "Nb on Zr's site"}, "method": {"name": "r²SCAN supercell at one k-point, searched from several starting structures in PBEsol, corrected for its size, and set against HSE06's band edges", "program": "VASP 6.6.1, with our DFT code for the band edges and the permittivity, our DFT code for the search for higher spins, and pydefect 0.10.1 for the correction"}, "notes": ["Only the nearest neighbours are listed, so longer bonds may be left out.", "The remaining notes are on the crystal's structure and ground state.", "r²SCAN puts Cu's and Ag's filled d levels too high, so such a compound's gap is typically 0.6 to 1.1 eV too narrow, and can close."], "caution": "Some of these results are doubtful; see the notes after them.", "values": {"host_band_gap_eV": 0.73, "stable_charges": null, "transition_levels": [{"charges": "+1/0", "above_valence_band_eV": null, "below_conduction_band_eV": null}], "formation_energy_with_fermi_level_at_valence_band_top_eV": {"+1": null, "0": 0.65, "-1": 1.6}, "formation_energy_with_fermi_level_in_mid_gap_eV": 0.65, "growth_for_these_energies": {"favours_the_defect": "most", "chemical_potentials_from_elements_at_0_K_eV": {"Nb": -2.81, "Zr": -4.45}, "in_equilibrium_with": ["elemental Cu", "solid NaCu₅S₃ from our own calculations", "solid Na₂ZrS₃ from the Materials Project", "solid NaCuZrS₃ from the Materials Project", "solid Cu₃NbS₄ from the Materials Project"]}, "unpaired_electrons": {"+1": null, "0": 1}}, "structure": {"cell": {"a": 13.676, "b": 3.728, "c": 7.068, "beta": 112.45}, "sites": [["Na", "4i", 0.138, 0, 0.5591], ["Cu", "4i", 0.32, 0, 0.0116], ["Zr", "2a", 0, 0, 0], ["S", "4i", 0.2045, 0, 0.2008], ["S", "4i", 0.4891, 0, 0.2469]], "relaxed_in": "r²SCAN", "starting_structure": "a calculated one from the Materials Project"}, "ground_state": {"method": "r²SCAN", "program": "our DFT code", "energy_above_hull_meV_per_atom": 1, "magnetic_order": "none"}, "notes_on_the_results": {"notes": ["Charges from +1 to −1 were calculated, in a supercell of 54 atoms whose images lie 9.5 Å apart. There, at one mean-value k-point, away from Γ, VASP relaxed ten defect structures with PBEsol, and then, with r²SCAN, the best at each charge that the defect held. A relaxation stops, often at its first step in the second functional, once it is predicted to gain under 4 meV more in the first or 8 meV in the second, and that gain is counted. One that runs out of steps may have up to 50 meV left. The size correction (after Kumagai and Oba) uses a static permittivity of 12 to 33 by axis, from our DFT code's perturbation theory with r²SCAN. That functional gives this crystal a direct gap of only 0.11 eV, so the permittivity is a rough one, from a coarse k-mesh that avoids the points of high symmetry.", "Aligned by the mean electrostatic potential, HSE06's valence-band top lies 0.56 eV below r²SCAN's, and its conduction-band bottom 0.06 eV above r²SCAN's, whose gap is 0.11 eV with the supercell's settings. Unless it is said below, a deep level stays put while those edges move, so its depth changes by that edge's shift.", "No negative state was found to be stable in the gap (though the crossing (0/−1) lies only 0.22 eV inside the conduction band).", "At a charge of +1, it has 6 S at 2.46 to 2.63 Å and 4 Cu at 3.09 Å, where Zr had 6 S at 2.60 Å and 4 Cu at 3.11 Å. At a charge of 0, with one unpaired electron and 76% of the atoms' spin on one Nb, it has 6 S at 2.55 to 2.59 Å and 4 Cu at 3.07 to 3.12 Å, where Zr had 6 S at 2.60 Å and 4 Cu at 3.11 Å.", "Where a closed shell's last filled and first empty orbitals lay close in energy and were at least partly localised, our DFT code relaxed it in r²SCAN both without spin and as a triplet. For the charge of +1, where they lay 0.20 eV apart, the triplet puts a hole into the valence band, and so isn't counted as a state of the defect; its total energy is 0.11 eV lower than the closed shell's. With the true, wider gap the defect might hold such a triplet, so the spin at +1 is unsure in r²SCAN. For the charge of −1, where they lay 0.38 eV apart, the triplet lies 0.09 eV higher than the closed shell once the spread carriers have moved with the band edges (0.04 eV higher before). So the spin at −1 is unsure in r²SCAN. No state with opposed spins and no net moment was sought.", "For the charge of +1 the higher spin is passed over only for how its spread carriers are counted. With the true, wider gap the defect might hold them otherwise than in r²SCAN, and that spin might then be the lower. So the energy at a charge of +1 turns on that, and isn't settled. That leaves the list of stable charges and the level (+1/0) unsettled.", "The following capture's numbers are only for information, and aren't settled, since the energy of one of its two charges isn't. At a charge of +1 the defect can capture an electron from the conduction-band bottom, which frees 0.50 eV. The energy that the atoms then give to phonons is uncertain, since before they move the captured carrier may lie partly in a band, so it isn't given, and nor is what follows from it. Any error in HSE06's gap passes into these energies. Transitions within Nb's own d or f shells weren't calculated.", "Where Nb has a partly filled d or f shell, its levels are less sure, since r²SCAN misplaces such a shell. Not every starting structure settled in the search for a distortion that traps an electron at a charge of +1, so a lower state at a charge of 0 may have been missed.", "This method gives each carrier all of its band edge's move from r²SCAN to HSE06, or none of it, though a carrier may really take a part. Carriers that several atoms near the defect share are given none, which may leave the calculated state too low at a charge of +1. So the energy at a charge of +1 turns on that, and isn't settled. That leaves the same results unsettled.", "These numbers aren't settled, and are only for information. The charges that came out stable are +1 and 0. With the Fermi level at the valence-band top, the formation energy came out at 0.42 eV at a charge of +1. Counted from the valence-band top, the runs put the level (+1/0) at 0.23 eV."], "on_the_method": {"known_error": "Twenty donors' levels were 0.15 eV from measured ones on average, but the seven deeper than 0.1 eV were 0.4 off and the worst 1.4; formation energies were 0.5 eV off for Schottky and Frenkel pairs, nearly all in halides, and a like calculation of neutral oxygen vacancies was 0.8 eV off."}}, "run_times": {"this_property": ["Our DFT code, r²SCAN single point (9 atoms, 60 k-points): 8 s on 4 vCPUs (Intel Xeon).", "Our DFT code, HSE06 single point with band energies, 2 runs (9 atoms, 108 k-points): 36 s (bands at 1 k-point) and 93 s (bands at 5 k-points) on 16 vCPUs.", "Our DFT code, HSE06 single point (9 atoms, 108 k-points): 43 s on 16 vCPUs (Intel Xeon).", "Our DFT code, r²SCAN single point with band energies (9 atoms, 108 k-points, bands at 4 k-points): 11 s on 4 vCPUs (Intel Xeon).", "Our DFT code, r²SCAN DFPT permittivity and Born charges with their ground state (9 atoms, 60 k-points): 48 s on 16 vCPUs (AMD EPYC).", "Our DFT code, r²SCAN DFPT Γ-point phonons with their ground state (9 atoms, 60 k-points): 7.0 min on 16 vCPUs (Intel Xeon).", "pydefect, finite-size charge corrections, 13 runs: 2 to 5 s each on 4 vCPUs, summing to 41 s.", "Our DFT code, r²SCAN relaxation of a supercell's atoms, to compare its spins, 4 runs (54 atoms, 1 k-point): from 45 s (2 steps) to 3.2 min (spin-polarised, 2 steps) on 4 vCPUs (Intel Xeon), summing to 7.8 min.", "Its runs, timed or not, include those on the perfect crystal, and any on an element, but not those behind its hull of competing phases."]}}